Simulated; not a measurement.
{"formula": "CsRb2VO4", "space_group": "Pmn2_1", "property": "refractive index and optical absorption", "method": {"name": "r²SCAN by independent particles, moved to HSE06's gap, without excitons, local fields, phonons or spin–orbit coupling", "program": "dft", "known_error": "In our tests on 54 crystals with direct gaps over 1.2 eV, it missed the refractive index measured below the gap by 3% on average, while Abbe numbers were about a quarter too high, and absorption near the edge was often only half the measured."}, "notes": ["The onsets share the error of HSE06's gap. In our tests on 35 oxides of early transition metals to which it gave over 4 eV, HSE06's gap was always wider than the measured one, mostly an edge of absorption, by 1.0 eV on average.", "The remaining notes are on the crystal's structure and ground state.", "In a chromate or an alkali metal's vanadate, the gap in r²SCAN can be too wide, as four were by 15 to 23% in our tests."], "values": {"refractive_index_at_long_wavelengths": 1.7, "electronic_permittivity": 2.9, "refractive_index_at_589_nm": 1.74, "refractive_index_at_589_nm_by_polarisation": {"along a": 1.73, "along b": 1.74, "along c": 1.73}, "birefringence_at_long_wavelengths": 0.005, "birefringence_at_589_nm": 0.006, "abbe_number": 31, "onset_of_direct_absorption_at_1_per_μm_eV": 5.26, "onset_above_band_gap_eV": 0.28, "onset_of_direct_absorption_at_10_per_μm_eV": 5.39, "direct_absorption_at_589_nm_per_μm": 0, "efficiency_of_an_ideal_solar_cell_0.5_μm_thick_by_direct_absorption_percent": 0.0}, "structure": {"cell": {"a": 8.296, "b": 6.851, "c": 6.528}, "sites": [["Cs", "2a", 0, 0.0941, 0], ["Rb", "4b", 0.232, 0.3527, 0.4933], ["V", "2a", 0, 0.8154, 0.4827], ["O", "2a", 0, 0.0654, 0.4651], ["O", "2a", 0, 0.7153, 0.2403], ["O", "4b", 0.1699, 0.7383, 0.6094]], "relaxed_in": "r²SCAN", "starting_structure": "a calculated one from the Alexandria database"}, "ground_state": {"method": "r²SCAN", "program": "dft", "energy_above_hull_meV_per_atom": 45, "magnetic_order": "none"}, "notes_on_the_results": {"notes": ["Every transition is moved up by 0.90 eV, which makes the least direct gap 4.98 eV, as in HSE06. That is also its band gap.", "The transition across r²SCAN's least direct gap, at Γ, is forbidden or nearly so: its Kane energy 2|p|²/m is under 0.01 eV. The first transition at that point whose mean Kane energy is 1 eV or more lies 1.63 eV higher.", "Some polarisation reaches 1 per μm at 5.24 eV, and at 5.36 eV all of them do, a spread of 0.12 eV. By axis, it is first reached at 5.24 eV along a, 5.34 eV along b and 5.36 eV along c.", "Up to 12 eV, the mean ε₂, smoothed by 0.1 eV, has peaks of 4.6 at 5.6 eV, 3.0 at 6.6 eV, 4.6 at 7.9 eV and 4.5 at 8.5 eV."]}, "run_times": {"this_property": ["HSE06 single point with band energies (16 atoms, 3×3×3 k-mesh, bands at 8 k-points): 42 s on 16 vCPUs (Intel Xeon).", "r²SCAN single point with independent-particle optics (16 atoms, 48 k-points, 24-point k-mesh for the optics, 143 bands, k·p interpolation between the k-points): 2.7 min on 4 vCPUs (Intel Xeon).", "r²SCAN single point with independent-particle optics (16 atoms, 48 k-points, 1 k-point for the optics, 46 empty bands): 62 s on 4 vCPUs (Intel Xeon).", "Together these used 26 vCPU-minutes."]}}